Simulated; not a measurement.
{"formula": "FeTe2", "space_group": "Pnnm", "property": "point defect", "of": {"defect": "As on Te's site"}, "method": {"name": "r²SCAN supercell at one k-point, searched from several starting structures in PBEsol, corrected for its size, and set against HSE06's band edges", "program": "VASP 6.6.1, with our DFT code for the band edges and the permittivity, and pydefect 0.10.1 for the correction", "known_error": "Twenty-four acceptors' levels were 0.26 eV from measured ones on average, and mostly too deep; formation energies were 0.5 eV off for Schottky and Frenkel pairs, nearly all in halides, and a like calculation of neutral oxygen vacancies was 0.8 eV off."}, "notes": ["Charges from +1 to −1 were calculated, in a supercell of 48 atoms whose images lie 10.5 Å apart. There, at one mean-value k-point, away from Γ, VASP relaxed eight defect structures with PBEsol, and then, with r²SCAN, the best at each charge that the defect held. A relaxation stops, often at its first step in the second functional, once it is predicted to gain under 4 meV more in the first or 8 meV in the second, and that gain is counted. One that runs out of steps may have up to 50 meV left. The size correction (after Kumagai and Oba) uses a static permittivity of 21 to 32 by axis.", "This method can miss carriers that trap themselves on low-spin Co in its oxides, so it may miss one on Fe here, and a shallow level may in truth be deep.", "Only the nearest neighbours are listed, so longer bonds may be left out. HSE06 may make the gap of a non-magnetic compound of Fe far too wide, as it does pyrite's by over 1 eV, so levels may lie nearer one edge or both than is given. The edges' error also passes into the formation energies of charged states, and of those with a shallow or localised carrier."], "caution": "Some of these results are doubtful; see the notes after them.", "values": {"host_band_gap_eV": 1.09, "stable_charges": [0, -1], "transition_levels": [{"charges": "0/-1", "above_valence_band_eV": 0.01, "below_conduction_band_eV": 1.08, "kind": "shallow acceptor"}], "formation_energy_with_fermi_level_at_valence_band_top_eV": {"0": 0.77, "-1": 0.78}, "formation_energy_with_fermi_level_in_mid_gap_eV": 0.23, "growth_for_these_energies": {"favours_the_defect": "most", "chemical_potentials_from_elements_at_0_K_eV": {"As": -0.08, "Te": 0.0}, "in_equilibrium_with": ["the phases into which the crystal would decompose, in its place", "elemental Te", "solid FeTe from the Materials Project", "solid FeAsTe from the Materials Project"]}}, "structure": {"cell": {"a": 5.246, "b": 6.246, "c": 3.88}, "sites": [["Fe", "2a", 0, 0, 0], ["Te", "4g", 0.2241, 0.363, 0]], "relaxed_in": "r²SCAN", "starting_structure": "a calculated one from the Materials Project"}, "ground_state": {"method": "r²SCAN", "program": "our DFT code", "energy_above_hull_meV_per_atom": 25, "magnetic_order": "none"}, "notes_on_the_results": {"notes": ["Aligned by the mean electrostatic potential, HSE06's valence-band top lies 0.34 eV below r²SCAN's, and its conduction-band bottom 0.35 eV above r²SCAN's, whose gap is 0.40 eV with the supercell's settings. These values leave out spin–orbit coupling, which narrows the ground state's gap by 0.02 eV. Unless it is said below, a deep level stays put while those edges move, so its depth changes by that edge's shift.", "The level (0/−1) is shallow: no deeper state of its hole was found by a search that began in PBEsol, and a hydrogen-like model with a calculated band mass of 0.43 free-electron masses binds it by under 0.01 eV.", "At a charge of −1, it has 3 Fe at 2.50 Å and 1 Te at 2.81 Å, where Te had 3 Fe at 2.56 Å and 1 Te at 2.91 Å.", "These energies put the crystal 25 meV per atom above its competing phases of other formulas, which is within the functional's error, so it is taken as level with them, which narrows the chemical potentials' range or fixes them.", "With the Fermi level at the valence-band top, the formation energy is 1.21 eV at a charge of +1. By these runs that charge is never stable, and in a larger cell the defect may not keep it.", "With the Fermi level less than 0.31 eV below the conduction-band bottom its energy is below zero, so it would form until it had pushed the Fermi level back.", "The remaining notes are on the crystal's structure and ground state.", "In r²SCAN, a gap as narrow as this crystal's is often half the real one, or less."]}, "run_times": {"this_property": ["Our DFT code, r²SCAN single point (6 atoms, 72 k-points): 6 s on 4 vCPUs (AMD EPYC).", "Our DFT code, HSE06 single point with band energies (6 atoms, 175 k-points, bands at 8 k-points): 2.1 min on 16 vCPUs (AMD EPYC).", "Our DFT code, r²SCAN single point with band energies (6 atoms, 180 k-points, bands at 4 k-points): 8 s on 4 vCPUs (AMD EPYC).", "Our DFT code, r²SCAN DFPT Γ-point phonons, permittivity and Born charges with their ground state (6 atoms, 200 k-points, further k-points of its own for the field's response): 41 s on 16 vCPUs (AMD EPYC).", "pydefect, finite-size charge corrections, 8 runs: 2 to 3 s each on 4 vCPUs (AMD EPYC), summing to 17 s.", "Its runs, timed or not, include those on the perfect crystal, and any on an element, but not those behind its hull of competing phases."]}}